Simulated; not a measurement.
{"formula": "Ti5TaSn2", "space_group": "P-4m2", "property": "electric field gradients and quadrupole couplings", "method": {"name": "r²SCAN", "program": "dft", "known_error": "In our tests on 74 crystals, none a known magnet or with a U, 83 quadrupole couplings lay typically 10% from the measured ones, but small ones can be far off, and in four salts with nearly degenerate d orbitals Fe's Mössbauer splittings were mostly 1.6 to 3 times too large."}, "notes": ["The gradients are for atoms at rest. Vzz is the tensor's principal value of largest size. A coupling is the size of eQVzz/h, for the isotope's tabulated quadrupole moment Q (Stone, IAEA, INDC(NDS)-0833, 2021). A site's number counts its element's sites in the structure's order.", "Spin–orbit coupling is left out, which can move the gradients at and beside Ta and Sn. In our tests it moved some heavy elements' by next to nothing, and Bi's in Bi₂Se₃ by over half.", "The gradients are those of the magnetic state, whose order, uneven filling of the orbitals or slight distortion can give a site a gradient or an asymmetry that the structure's symmetry forbids. Where it makes a site's atoms differ, the largest is given. An NQR line leaves out the hyperfine field of that order, which would split it.", "The remaining notes are on the crystal's structure and ground state.", "r²SCAN can give a metal moments that are too large, or that the real one lacks, and can choose the wrong order."], "caution": "Some of these results are doubtful; see the notes after them.", "values": {"sites": {"Ti1": {"Vzz_1e21_V_per_m2": -3.37, "asymmetry": 0.0, "Vzz_axis": "along c (towards a neighbouring Ta)", "isotope": "49Ti", "quadrupole_coupling_size_MHz": 20.1, "highest_NQR_line_MHz": 4.32}, "Ti2": {"Vzz_1e21_V_per_m2": 0.43, "asymmetry": 0.02, "Vzz_axis": "at 86° to its shortest bond (to Ti)", "isotope": "49Ti", "quadrupole_coupling_size_MHz": 2.58, "highest_NQR_line_MHz": 0.553}, "Ta": {"Vzz_1e21_V_per_m2": 9.93, "asymmetry": 0.0, "isotope": "181Ta", "quadrupole_coupling_size_MHz": 761, "highest_NQR_line_MHz": 163}, "Sn": {"Vzz_1e21_V_per_m2": 0.87, "asymmetry": 0.72}}}, "structure": {"cell": {"a": 5.268, "c": 5.248}, "sites": [["Ti", "1a", 0, 0, 0], ["Ti", "4k", 0.2484, 0.5, 0.2605], ["Ta", "1d", 0, 0, 0.5], ["Sn", "2g", 0, 0.5, 0.7559]], "relaxed_in": "r²SCAN", "starting_structure": "a calculated one from the Open Quantum Materials Database"}, "ground_state": {"method": "r²SCAN", "program": "dft", "energy_above_hull_meV_per_atom": 36, "magnetic_order": "ferromagnetic"}, "notes_on_the_results": {"notes": ["At Ta and Sn, a coarser mesh of k-points may change the gradient by up to a quarter, or by 0.04 × 10²¹ V/m² where it is small."]}, "run_times": {"this_property": ["r²SCAN single point with electric field gradients, 2 runs (8 atoms, spin-polarised): 69 s (1,296 k-points) and 2.3 min (2,662 k-points) on 16 vCPUs (AMD EPYC)."]}}